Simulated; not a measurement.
{"formula": "Sr2Ca2Bi2O", "space_group": "I4/mmm", "property": "spin–orbit splittings at the band edges", "method": {"name": "r²SCAN with spin–orbit coupling", "program": "dft", "known_error": "In our tests on 11 semiconductors with no atom heavier than tellurium, r²SCAN's split-off energies were typically 5% under the measured ones (in Carrier and Wei, arXiv:cond-mat/0403409), while its gaps are usually too narrow, and its spin splittings have had only one test against measurement (Sakano et al., arXiv:1205.3005)."}, "notes": ["The bands, and so the gap, were made self-consistent with spin–orbit coupling, with no atom moved.", "The crystal has an inversion, which with time reversal keeps every level twofold, so no band's spins are split.", "Coordinates of k are in the reciprocal axes of the conventional cell.", "The remaining notes are on the crystal's structure and ground state.", "Without spin–orbit coupling, the gap in r²SCAN+rVV10 of a compound of Pb, Bi or Po can be far wider than the real one, as it is in PbTe and Bi₂Te₃.", "With spin–orbit coupling a gap in r²SCAN+rVV10 is usually too narrow, so it needn't be nearer the real one than the gap without."], "structure": {"cell": {"a": 4.817, "c": 17.079}, "sites": [["Sr", "4e", 0, 0, 0.1641], ["Ca", "4c", 0, 0.5, 0], ["Bi", "4e", 0, 0, 0.3653], ["O", "2a", 0, 0, 0]], "relaxed_in": "r²SCAN+rVV10", "starting_structure": "a calculated one, made by putting other elements into a structure from the Materials Project or the Crystallography Open Database and relaxing it with the learned potential PET-OMat"}, "values": {"r²SCAN_gap_without_the_coupling_eV": 1.12, "r²SCAN_gap_with_the_coupling_eV": 0.61, "valence_top_at": "Γ", "conduction_bottom_at": "zone-boundary point k = (0, 0, 1)", "valence_spin_splitting_meV": 0, "valence_spin_splitting_coefficient_α_eV_Å": 0, "conduction_spin_splitting_meV": 0, "conduction_spin_splitting_coefficient_α_eV_Å": 0}, "ground_state": {"method": "r²SCAN+rVV10", "program": "dft", "energy_above_hull_meV_per_atom": 0, "magnetic_order": "none"}, "notes_on_the_results": {"notes": ["Without the coupling, the valence edge at Γ has three levels within 126 meV. With it, the second pair of levels there lies 100 meV lower than the first, and the third 717 meV lower. The closest fit to one threefold level has a split-off energy of 658 meV. That doesn't count as a value, since without the coupling another level lies 593 meV lower, and the coupling here may be strong enough to mingle the two.", "Without the coupling, the conduction edge isn't a threefold level that lies clear of the other bands, so it gets no split-off energy."]}, "run_times": {"this_property": ["r²SCAN single point, 2 runs (7 atoms): 5 s (75 k-points) and 7 s (243 k-points) on 4 vCPUs (AMD EPYC).", "r²SCAN single point with band energies, 2 runs (7 atoms, 75 k-points): 5 s (bands at 6 k-points) and 10 s (bands at 39 k-points) on 4 vCPUs (AMD EPYC).", "r²SCAN+SOC single point with band energies (7 atoms, 75 k-points, with a search for the band edges over many further k-points): 7 s on 16 vCPUs (AMD EPYC).", "Together these used 3.7 vCPU-minutes."]}}